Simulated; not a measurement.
{"formula": "LiMnIn4Se8", "space_group": "R3m", "property": "orbital make-up of the electronic states", "method": {"name": "r²SCAN+rVV10, with Löwdin's projections of the states", "program": "our DFT code", "known_error": "In our tests on 61 crystals, our DFT code and VASP agreed within 0.05 eV on a centre and 1 point on a share nine times in ten, but another choice of orbitals often changes a share by 10 to 60% of itself, and typically moves a centre by 0.1 eV, or by 0.3 for an early metal's d and 0.7 for a metal's p."}, "notes": ["Our DFT code projects the states on free atoms' orbitals, made orthogonal by Löwdin's method, and our own script averages over energy, so counts and shares are approximate.", "A shell's centre is the mean energy of the middle 80% of its filled states, over all its element's atoms, and its marks are the means around their 10% and 90% points. Its count includes its share of the bonds, so a formally empty shell has one too.", "Energies are from the Fermi level, and states are counted down to −12 eV, or −17 for In 5s, In 5p and Se 4p. A shell may have gaps between its marks, so its centre is a mean and needn't be a level. Weight in a distant band can pull a mark far out, and the centre too.", "Densities of states are of both spins, and are converged to about 5%, except beside narrow peaks and in dips. Those at the Fermi level are averaged over about 0.1 eV, so beside a steep edge they take in its tail.", "The rest of the states lies in shells that aren't named, such as most elements' outer s, or in no orbital, as between the atoms. Most metals' empty p shells aren't projected on, so their neighbours' counts and shares take in part of that weight.", "These states are calculated without spin–orbit coupling, which would split In 5p and Se 4p.", "The remaining notes are on the crystal's structure and ground state.", "Without a U, r²SCAN+rVV10 can turn an insulating sulfide or selenide with moments into a metal, as r²SCAN did GaV₄S₈ in our tests, though most such metals had no gap in HSE06 either.", "r²SCAN+rVV10 can give a metal moments that are too large, or that the real one lacks, and can choose the wrong order."], "caution": "The crystal's structure or ground state is in some doubt; see the notes after the results.", "structure": {"cell": {"a": 7.935, "c": 19.131}, "sites": [["Li", "3a", 0, 0, 0], ["Mn", "3a", 0, 0, 0.3713], ["In", "3a", 0, 0, 0.7534], ["In", "9b", 0.1573, 0.8427, 0.2129], ["Se", "3a", 0, 0, 0.1302], ["Se", "3a", 0, 0, 0.6171], ["Se", "9b", 0.1507, 0.8493, 0.4596], ["Se", "9b", 0.1766, 0.8234, 0.9634]], "relaxed_in": "r²SCAN+rVV10", "starting_structure": "a calculated one from the Alexandria database"}, "values": {"filled_shells": {"Mn 3d": {"electrons_per_atom": 5.3, "centre_eV": -3.45, "lower_mark_eV": -4.4, "upper_mark_eV": -1.7}, "In 5s": {"electrons_per_atom": 1.0, "centre_eV": -6.34, "lower_mark_eV": -12.5, "upper_mark_eV": -4.0}, "In 5p": {"electrons_per_atom": 1.6, "centre_eV": null, "lower_mark_eV": null, "upper_mark_eV": -1.9}, "Se 4p": {"electrons_per_atom": 4.6, "centre_eV": -2.66, "lower_mark_eV": -5.3, "upper_mark_eV": -1.0}}, "states_at_the_fermi_level_per_eV_per_atom": 0.21, "mean_states_per_eV_per_atom_in_ranges_from_the_fermi_level": {"−1.5 to 0 eV": 0.49, "−0.3 to 0 eV": 0.12, "0 to 0.3 eV": 0.24, "0 to 1.5 eV": 0.13}, "shares_at_the_fermi_level_percent": {"Se 4p": 72, "Mn 3d": 22, "In 5p": 2, "In 5s": 1, "the rest": 3}, "states_at_the_fermi_level_per_eV_per_atom_of_its_element": {"Mn 3d": 0.65, "In 5s": 0.005, "In 5p": 0.013, "Se 4p": 0.27}}, "ground_state": {"method": "r²SCAN+rVV10", "program": "our DFT code", "energy_above_hull_meV_per_atom": 27, "magnetic_order": "ferromagnetic"}, "notes_on_the_results": {"notes": ["Part of In 5p lies far down, among the s bands, which pull its lower mark down to −13.3 eV, and can pull its centre too, which comes out at −5.97 eV, so neither is given as a value.", "Within 1.5 eV of the Fermi level the density of states, per eV and atom and averaged over about 0.1 eV, is highest (0.88) at −0.85 eV. Within 1.5 eV of the Fermi level it is lowest (0.009) at +0.50 eV.", "The remaining notes are on the crystal's structure and ground state.", "The Mn ions lie on a symmetry axis and, by a rough count from the net moment, may have their d level partly filled. Uniform strains that split it led to no clearly lower state, but no run started from a Jahn–Teller distortion that alternates from ion to ion. So r²SCAN+rVV10 could have missed a gap that needs such a distortion, or an order of the orbitals or charges."]}, "run_times": {"this_property": ["Our DFT code, r²SCAN+rVV10 single point with density of states (14 atoms, 6×6×6 k-mesh, 10×10×10 k-mesh for the density of states, spin-polarised): 3.4 min on 16 vCPUs (Intel Xeon)."]}}